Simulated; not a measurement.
{"formula": "NdRhIn5", "space_group": "P4/mmm", "property": "pair of antisites", "of": {"defect": "In and Rh on each other's sites", "charge": 0}, "method": {"name": "r²SCAN supercell, relaxed in a fixed cell", "program": "our DFT code", "known_error": "It wasn't checked against measurement; in our tests larger cells changed it by up to 0.52 eV, and may change it by more where the two atoms aren't neighbours or leave their sites."}, "notes": ["Two nearby atoms of unlike elements, from among In, Nd and Rh, were exchanged in a supercell of 56 atoms that repeats every 12.0 Å, and all atoms were relaxed in the fixed cell.", "An element's sites are numbered in the order in which the structure lists them.", "The remaining notes are on the crystal's structure and ground state.", "Nd is calculated as trivalent, with its 4f electrons held in the core, so their moment and levels are left out. Its PAW file is pslibrary's, regenerated with an added f projector that was set by agreement with VASP."], "structure": {"cell": {"a": 4.659, "c": 7.569}, "sites": [["Nd", "1a", 0, 0, 0], ["Rh", "1b", 0, 0, 0.5], ["In", "1c", 0.5, 0.5, 0], ["In", "4i", 0, 0.5, 0.3057]], "relaxed_in": "r²SCAN", "starting_structure": "a calculated one from the Materials Project"}, "values": {"energy_to_exchange_two_nearby_atoms_eV": 2.5}, "ground_state": {"method": "r²SCAN", "program": "our DFT code", "energy_above_hull_meV_per_atom": 0, "magnetic_order_without_4f_moments": "none"}, "notes_on_the_results": {"notes": ["The cheapest pair is In1–Rh (5.02 Å), whose exchange takes 2.50 eV.", "The mean distance to the atoms that were nearest to each site goes from 3.29 to 3.16 Å with Rh on In1's site (4 Nd and 8 In, which end at 2.96 to 3.39 Å) and from 2.75 to 2.93 Å with In on Rh's site (8 In).", "A learned potential (PET-OMat) gave DFT its first guesses, and found no other low minimum by pushing the atoms around this pair, leaving aside any in which it goes back. Also relaxed: In2–Rh (2.75 Å), 0.18 eV higher; In2–Nd (3.28 Å), 0.56 eV higher; In1–Nd (3.29 Å), 1.24 eV higher; Nd–Rh (6.00 Å) from a pushed guess, 2.60 eV higher; Nd–Rh (3.78 Å), 3.95 eV higher. Part of that comparison is only on the relaxation's coarser k-points."]}, "run_times": {"this_property": ["The learned potential PET-OMat, relaxations of a supercell with an antisite pair, 2 runs (56 atoms): 50 s (5 defect positions) and 93 s (1 defect position) on 16 vCPUs (AMD EPYC).", "Our DFT code, r²SCAN relaxation in a fixed cell, 8 runs (56 atoms, 16 k-points): from 47 s (4 steps) to 2.4 min (9 steps) on 16 vCPUs (AMD EPYC), summing to 9.9 min.", "Our DFT code, r²SCAN single point, 14 runs (56 atoms): from 48 s (16 k-points, spin-polarised) to 5.0 min (5×5×5 k-mesh) on 16 vCPUs (AMD EPYC), summing to 22 min.", "Our DFT code, r²SCAN single point, 2 runs (7 atoms): 5 s (128 k-points) and 11 s (1,000 k-points) on 4 vCPUs (AMD EPYC).", "Together these used 9.1 vCPU-hours.", "Its runs, timed or not, include those on the perfect crystal."]}}